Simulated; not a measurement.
{"material": "amorphous SiO₂/largely crystalline HfO₂ with an oxide layer of 75% Po and 25% Ta", "family": "dipole layers between amorphous silica and largely crystalline hafnia", "design": {"dopant": "Po", "codopant": "Ta", "share": 25}, "added_cations_1e14_per_cm2": {"Po": 5.44, "Ta": 1.81}, "method": "Learned potentials made this structure. NEP89 quenched the two films, and PET-MAD relaxed them, and then, with every mass set to 25 u, melted the middle of the stack at 5000 K, held it at 3200 K for 4.5 ps, cooled it to 1400 K in 9 ps and then to 100 K, and relaxed it. r²SCAN at 500 eV (PAW, Γ point, dipole correction) then relaxed it for up to 12 steps, towards 0.12 eV/Å. Atoms tagged 0 stayed where the potentials put them, and those tagged 2 moved as one body. The undoped stacks' and crystalline oxides' values were calculated beforehand in the DFT code, with the same PAW files. A threshold shift is the vacuum step of a blank, which is the same stack with a layer of HfO₂, less this stack's.", "check_against_measurements": "This method missed its check: for six elements, differences between mean shifts were 0.32 V off, where 0.25 was allowed and predicting no change gives 0.44. That supports a large change's direction, and not its size. The other quantities are unchecked. No measured shift was compared for Po.", "limits": "There is no silicon channel, gate metal or fixed charge, and the layer was put at the interface by hand. The potentials have no explicit long-range electrostatics. PET-MAD's energies favour large dipoles more than r²SCAN's do, so it probably exaggerates differences between layers. The slab's free faces can set its gap. The melt's height is fixed by an assumed volume for each oxide, which the added thickness mostly repeats.", "note": "This is one small glass. Its step scatters from glass to glass by 0.6 to 1.2 V, depending on the layer, so only the mean of many is a prediction. A state's shares are as the DFT code divides it among the atoms, and another division would give other shares.", "zero_of_the_shifts": "The blank only adds HfO₂ to HfO₂, which should shift nothing, yet its vacuum step lies 0.26 ± 0.05 V from that of the stack with no layer, for an unknown cause. So the zero of these shifts is unsure by about that much, and those from the blank were mostly more negative than the measured ones.", "threshold_shift_of_all_cells_V": {"mean": -0.857, "standard_error": 0.063, "cells": 126, "mean_from_the_stack_with_no_layer": -0.587}, "r2SCAN": {"vacuum_step_hafnia_less_silica_eV": -0.381, "slab_gap_eV": 2.648, "highest_filled_state_shares": {"O": 0.96, "Si": 0.01, "Hf": 0.03, "Ta": 0.0, "Po": 0.0}, "lowest_empty_state_shares": {"O": 0.49, "Si": 0.05, "Hf": 0.0, "Ta": 0.01, "Po": 0.44}, "threshold_shift_V": -0.635, "largest_force_left_eV_per_angstrom": 0.061, "dopants": {"Po": {"effective_coordination_number": 3.98, "oxygen_bond_angstrom": 2.107, "share_of_its_oxygens_on_Si": 0.5, "share_of_its_oxygens_on_Hf": 0.5}, "Ta": {"effective_coordination_number": 5.43, "oxygen_bond_angstrom": 1.971, "share_of_its_oxygens_on_Si": 0.33, "share_of_its_oxygens_on_Hf": 0.5}}, "Si_O_Si_bridges": 39, "oxygens_on_one_Si": 18, "O_O_bonds": 0}, "structure_from_the_learned_potentials": {"cell_angstrom": [10.5, 10.5, 30.0], "elements": "O Si O O O Si Si Si Si O O Si O O O O Si O O O O O O Si O Si O O O O O Si O O O O Si O O Si O O Si O Si Si O O O Si Si Si Si O Si Si O Si O O O Si Si O O O O O O O O O O Hf O O O Hf Hf Hf O O O Hf O O O O Hf Hf Hf Hf O Hf Hf O O O O O Hf Hf O O O Hf Hf Hf O O O O O O O Hf O O O O O O O Hf O O Hf Hf Hf O O Hf O O O O Hf O O O O O O Hf Ta O O Po O O O O Po O Po O O Po O Ta O Po O Po O O O O O", "tags": "1001110111111100000110001101011101111010101110000101000111010000011100012222111221212111111121221122212122212222111211122112121221112211221122121111111111111111111111111", "positions_angstrom": [[5.255, 8.811, 13.739], [4.524, 10.298, 6.041], [1.972, 4.996, 6.587], [3.728, 0.337, 9.934], [1.758, 7.055, 12.579], [3.138, 3.067, 12.555], [3.104, 3.962, 7.158], [1.301, 9.353, 14.782], [6.654, 8.398, 13.04], [3.744, 3.573, 13.962], [1.843, 9.53, 17.437], [2.988, 0.367, 11.355], [2.839, 8.799, 14.928], [7.23, 1.72, 11.557], [4.598, 0.019, 7.679], [3.506, 0.895, 5.378], [0.924, 6.164, 7.052], [7.426, 4.479, 6.434], [9.435, 8.549, 8.751], [0.895, 9.398, 13.188], [7.362, 9.67, 12.274], [1.912, 10.171, 6.983], [0.801, 6.593, 8.622], [9.848, 1.529, 6.386], [0.934, 8.549, 10.528], [7.176, 5.392, 17.613], [3.828, 8.836, 5.817], [9.522, 0.732, 12.335], [4.62, 3.964, 6.49], [5.259, 3.298, 16.276], [4.267, 6.266, 10.391], [10.466, 7.584, 9.628], [3.237, 8.404, 8.336], [7.2, 4.294, 11.06], [8.213, 8.355, 16.992], [6.642, 3.257, 13.59], [4.379, 8.186, 14.991], [7.57, 10.186, 7.634], [1.692, 5.175, 10.637], [2.565, 8.672, 6.861], [3.059, 9.324, 11.854], [9.697, 3.078, 6.792], [7.514, 3.194, 12.223], [7.751, 7.87, 14.158], [5.607, 7.212, 10.378], [2.15, 1.126, 6.261], [9.974, 0.565, 7.699], [9.91, 5.659, 6.669], [6.497, 2.114, 7.022], [3.249, 4.996, 10.202], [7.138, 0.727, 6.451], [8.121, 0.367, 11.547], [8.919, 4.444, 7.14], [8.658, 4.427, 8.759], [4.135, 9.626, 8.964], [7.249, 4.882, 9.552], [5.275, 8.69, 9.738], [1.623, 8.576, 12.01], [6.092, 4.233, 8.637], [6.235, 7.363, 11.872], [2.488, 2.455, 7.157], [8.942, 10.105, 8.517], [6.124, 3.7, 7.093], [1.508, 7.546, 6.378], [8.492, 1.073, 5.606], [6.834, 6.456, 9.575], [8.606, 0.165, 10.003], [9.718, 6.68, 10.794], [3.309, 4.565, 8.623], [6.03, 0.002, 5.505], [0.724, 1.404, 5.528], [3.733, 3.804, 11.235], [3.586, 2.706, 22.804], [5.336, 3.823, 23.085], [0.089, 5.233, 22.603], [5.329, 5.194, 24.554], [3.254, 8.507, 19.413], [6.821, 0.307, 20.426], [7.204, 5.124, 20.48], [7.088, 1.24, 24.195], [7.086, 10.483, 22.613], [8.829, 9.188, 20.966], [1.835, 10.444, 24.567], [6.78, 10.05, 17.15], [7.083, 7.957, 22.796], [5.08, 1.364, 20.369], [7.265, 9.385, 19.054], [0.033, 8.511, 15.384], [3.652, 10.28, 20.426], [4.696, 1.934, 18.321], [0.142, 5.034, 20.436], [1.601, 7.67, 18.305], [3.574, 5.234, 22.604], [8.857, 2.23, 18.536], [8.839, 3.822, 23.088], [8.832, 5.196, 24.555], [3.92, 3.796, 18.675], [5.458, 4.085, 20.994], [8.841, 10.444, 24.565], [5.336, 10.444, 24.568], [5.333, 9.074, 23.095], [3.602, 4.809, 20.324], [3.583, 10.482, 22.611], [2.094, 4.577, 16.445], [0.088, 2.707, 22.806], [3.579, 6.485, 24.189], [1.836, 3.824, 23.092], [10.438, 10.399, 20.446], [0.088, 10.484, 22.607], [0.082, 7.958, 22.799], [5.34, 2.387, 24.615], [1.828, 7.637, 24.618], [8.885, 0.464, 17.223], [5.053, 10.328, 18.177], [8.548, 2.993, 16.509], [3.587, 1.237, 24.195], [4.893, 6.336, 20.058], [9.12, 6.423, 20.416], [5.656, 5.685, 17.196], [1.839, 2.386, 24.622], [5.334, 7.634, 24.617], [1.674, 6.168, 19.736], [7.27, 6.524, 18.839], [7.081, 6.487, 24.184], [6.875, 1.476, 18.46], [7.079, 5.233, 22.599], [3.984, 5.078, 16.213], [8.834, 9.075, 23.091], [0.088, 1.235, 24.195], [8.783, 3.953, 20.967], [2.876, 1.098, 19.053], [8.72, 8.002, 19.182], [7.09, 2.708, 22.801], [8.829, 7.636, 24.616], [8.222, 5.72, 16.428], [1.817, 3.938, 21.008], [1.832, 9.075, 23.092], [3.581, 7.957, 22.805], [6.917, 0.833, 15.502], [0.064, 8.76, 19.163], [1.833, 5.195, 24.566], [8.837, 2.387, 24.622], [5.393, 9.334, 20.996], [0.082, 6.488, 24.189], [9.038, 7.343, 15.499], [1.121, 0.344, 15.385], [0.448, 2.274, 16.607], [0.089, 4.554, 16.64], [4.239, 6.562, 14.925], [9.124, 3.384, 12.55], [1.773, 9.751, 21.035], [7.434, 4.109, 18.617], [9.291, 1.414, 15.492], [8.698, 1.214, 20.329], [5.286, 2.061, 14.703], [5.321, 8.679, 16.235], [1.456, 0.756, 11.026], [4.91, 7.679, 18.502], [1.458, 3.116, 12.635], [1.757, 0.871, 17.374], [0.304, 1.142, 18.884], [0.329, 5.648, 12.249], [9.948, 6.074, 14.356], [0.066, 2.214, 11.35], [10.23, 4.007, 18.652], [0.086, 6.648, 17.299], [3.329, 6.725, 17.507], [3.408, 1.508, 16.674], [3.579, 1.475, 12.384]]}, "structure_after_r2SCAN": {"cell_angstrom": [10.5, 10.5, 30.0], "elements": "O Si O O O Si Si Si Si O O Si O O O O Si O O O O O O Si O Si O O O O O Si O O O O Si O O Si O O Si O Si Si O O O Si Si Si Si O Si Si O Si O O O Si Si O O O O O O O O O O Hf O O O Hf Hf Hf O O O Hf O O O O Hf Hf Hf Hf O Hf Hf O O O O O Hf Hf O O O Hf Hf Hf O O O O O O O Hf O O O O O O O Hf O O Hf Hf Hf O O Hf O O O O Hf O O O O O O Hf Ta O O Po O O O O Po O Po O O Po O Ta O Po O Po O O O O O", "tags": "1001110111111100000110001101011101111010101110000101000111010000011100012222111221212111111121221122212122212222111211122112121221112211221122121111111111111111111111111", "positions_angstrom": [[5.22, 8.95, 13.464], [4.524, 10.298, 6.041], [1.972, 4.996, 6.587], [3.787, 0.4, 9.885], [1.717, 7.207, 12.579], [3.083, 3.144, 12.473], [3.104, 3.962, 7.158], [1.303, 9.623, 14.554], [6.66, 8.558, 12.857], [3.674, 3.753, 13.834], [1.759, 9.851, 17.1], [2.969, 0.468, 11.259], [2.831, 9.054, 14.684], [7.289, 1.923, 11.423], [4.598, 0.019, 7.679], [3.506, 0.895, 5.378], [0.924, 6.164, 7.052], [7.426, 4.479, 6.434], [9.435, 8.549, 8.751], [0.883, 9.622, 12.962], [7.316, 9.867, 12.124], [1.912, 10.171, 6.983], [0.801, 6.593, 8.622], [9.848, 1.529, 6.386], [0.953, 8.592, 10.429], [7.065, 5.683, 17.252], [3.828, 8.836, 5.817], [9.534, 0.916, 12.257], [4.62, 3.964, 6.49], [5.295, 3.509, 16.082], [4.361, 6.278, 10.343], [10.467, 7.595, 9.611], [3.237, 8.404, 8.336], [7.188, 4.505, 11.027], [8.149, 8.637, 16.67], [6.656, 3.45, 13.474], [4.338, 8.361, 14.729], [7.57, 10.186, 7.634], [1.778, 5.319, 10.66], [2.565, 8.672, 6.861], [3.055, 9.412, 11.72], [9.697, 3.078, 6.792], [7.547, 3.383, 12.135], [7.769, 8.097, 13.959], [5.671, 7.25, 10.284], [2.15, 1.126, 6.261], [9.974, 0.565, 7.699], [9.91, 5.659, 6.669], [6.497, 2.114, 7.022], [3.288, 5.05, 10.178], [7.138, 0.727, 6.451], [8.136, 0.544, 11.462], [8.919, 4.444, 7.14], [8.658, 4.427, 8.759], [4.135, 9.626, 8.964], [7.25, 4.958, 9.488], [5.304, 8.726, 9.692], [1.628, 8.672, 11.905], [6.092, 4.233, 8.637], [6.369, 7.436, 11.735], [2.488, 2.455, 7.157], [8.942, 10.105, 8.517], [6.124, 3.7, 7.093], [1.508, 7.546, 6.378], [8.492, 1.073, 5.606], [6.864, 6.534, 9.4], [8.665, 0.269, 9.956], [9.715, 6.728, 10.788], [3.309, 4.565, 8.623], [6.03, 0.002, 5.505], [0.724, 1.404, 5.528], [3.733, 3.796, 11.143], [3.453, 2.944, 22.39], [5.203, 4.061, 22.672], [-0.044, 5.471, 22.19], [5.196, 5.432, 24.14], [3.152, 8.794, 19.032], [6.715, 0.551, 20.078], [7.027, 5.392, 20.1], [6.956, 1.478, 23.781], [6.954, 10.721, 22.199], [8.713, 9.456, 20.569], [1.702, 10.682, 24.153], [6.695, 10.323, 16.822], [6.951, 8.195, 22.382], [4.991, 1.618, 20.016], [7.113, 9.613, 18.701], [0.03, 8.784, 15.138], [3.526, 10.566, 20.047], [4.642, 2.256, 17.996], [0.015, 5.307, 20.061], [1.518, 7.966, 17.95], [3.442, 5.472, 22.19], [8.712, 2.576, 18.287], [8.707, 4.06, 22.674], [8.7, 5.434, 24.142], [3.785, 4.18, 18.202], [5.306, 4.305, 20.559], [8.709, 10.682, 24.151], [5.204, 10.682, 24.154], [5.201, 9.312, 22.682], [3.469, 5.112, 19.93], [3.45, 10.72, 22.198], [1.938, 4.933, 16.014], [-0.044, 2.945, 22.392], [3.447, 6.723, 23.775], [1.704, 4.062, 22.678], [10.337, 10.684, 20.044], [-0.045, 10.722, 22.194], [-0.05, 8.196, 22.385], [5.207, 2.625, 24.201], [1.696, 7.875, 24.205], [8.814, 0.721, 16.969], [4.944, 10.672, 17.74], [8.514, 3.228, 16.201], [3.455, 1.475, 23.781], [4.849, 6.597, 19.733], [8.994, 6.69, 20.068], [5.574, 6.009, 16.811], [1.706, 2.624, 24.208], [5.201, 7.872, 24.203], [1.537, 6.482, 19.381], [7.159, 6.814, 18.472], [6.948, 6.725, 23.77], [6.78, 1.764, 18.137], [6.946, 5.471, 22.186], [3.865, 5.263, 15.984], [8.702, 9.313, 22.678], [-0.044, 1.473, 23.782], [8.635, 4.191, 20.52], [2.8, 1.45, 18.709], [8.627, 8.27, 18.866], [6.958, 2.946, 22.387], [8.697, 7.874, 24.202], [8.156, 5.967, 16.106], [1.701, 4.206, 20.578], [1.699, 9.313, 22.678], [3.449, 8.195, 22.391], [6.877, 1.032, 15.162], [-0.048, 9.048, 18.766], [1.7, 5.433, 24.152], [8.705, 2.625, 24.208], [5.258, 9.575, 20.563], [-0.051, 6.726, 23.775], [9.05, 7.617, 15.324], [1.094, 0.638, 15.059], [0.458, 2.597, 16.191], [-0.047, 4.802, 16.276], [4.136, 6.753, 14.664], [9.162, 3.559, 12.423], [1.651, 10.032, 20.613], [7.282, 4.386, 18.235], [9.275, 1.638, 15.255], [8.595, 1.462, 19.985], [5.272, 2.281, 14.524], [5.296, 8.874, 15.953], [1.477, 0.924, 10.818], [4.83, 7.95, 18.193], [1.408, 3.171, 12.535], [1.695, 1.206, 17.044], [0.229, 1.491, 18.53], [0.342, 5.764, 12.253], [9.947, 6.28, 14.134], [0.075, 2.338, 11.214], [10.111, 4.3, 18.286], [-0.063, 6.935, 16.951], [3.24, 6.973, 17.214], [3.341, 1.855, 16.326], [3.512, 1.542, 12.354]]}, "run_times": ["melt and quench of 2 cells with the learned potential PET-MAD, 64 runs (169 atoms): 2,143 to 4,948 s each on 4 vCPUs (AMD EPYC, Intel Xeon).", "r²SCAN relaxation, 128 runs (169 atoms): 543 to 2,041 s each on 16 vCPUs (AMD EPYC, Intel Xeon).", "HSE06 single point, 4 runs (169 atoms): 779 to 1,603 s each on 16 vCPUs (AMD EPYC)."]}